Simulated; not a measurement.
{"formula": "CeEr3S6", "space_group": "P2_1/m", "property": "electronic permittivity and Born charges", "method": {"name": "HSE06 perturbation theory, with the ions held, on the structure from r²SCAN, in its magnetic order and averaged over that order's domains", "program": "our DFT code", "known_error": "In our tests of HSE06 on 15 magnetic insulators, beside four in which it gave no value or didn't finish, the electronic permittivity was typically 6% from the measured one, and no crystal's mean error was much over 10%, except in two compounds of Eu, whose values were 20 and 51% too high, but no tested crystal had 4f in the core."}, "notes": ["The structure's stability wasn't tested in HSE06.", "The remaining notes are on the crystal's structure and ground state.", "Er is calculated as trivalent, with its 4f electrons held in the core, so their moment and levels are left out. Its PAW file is pslibrary's, regenerated with an added f projector that was set by agreement with VASP.", "r²SCAN leaves the 4f electron of trivalent Ce at the Fermi level, which can make an insulator a metal. A partly filled 4f shell has several states in r²SCAN, and a calculation can end in one that is up to 0.1 eV per atom above the lowest.", "Beside the open 4f shell of trivalent Ce, Eu or Yb, the gap in r²SCAN usually opens at the 4f levels, and was 4 to 8 times too narrow in our tests on five oxides.", "r²SCAN can choose the wrong magnetic order, or give one to a crystal that really has none."], "caution": "Some of these results are doubtful; see the notes after them.", "values": {"electronic_permittivity": null, "refractive_index": null, "principal_refractive_indices": null, "birefringence": null, "reflectance_below_the_gap": null, "electronic_polarisability_Å3_per_formula_unit": null, "electronic_permittivity_tensor": null, "born_charges_e": null}, "structure": {"cell": {"a": 11.007, "b": 3.965, "c": 11.265, "beta": 108.86}, "sites": [["Ce", "2e", 0.0498, 0.25, 0.1949], ["Er", "2e", 0.1611, 0.25, 0.5872], ["Er", "2e", 0.4429, 0.25, 0.3333], ["Er", "2e", 0.679, 0.25, 0.0012], ["S", "2e", 0.12, 0.25, 0.9633], ["S", "2e", 0.3935, 0.25, 0.5576], ["S", "2e", 0.478, 0.25, 0.1116], ["S", "2e", 0.7318, 0.25, 0.7709], ["S", "2e", 0.8025, 0.25, 0.2511], ["S", "2e", 0.918, 0.25, 0.5922]], "relaxed_in": "r²SCAN", "starting_structure": "a calculated one from the Materials Project"}, "ground_state": {"method": "r²SCAN", "program": "our DFT code", "energy_above_hull_meV_per_atom": 0, "magnetic_order_without_the_4f_moments_of_Er": "ferromagnetic", "kind_of_order_is_decided_in_this_method": false}, "notes_on_the_results": {"notes": ["The numbers that follow are only as calculated, and are too unsure to count as results. The response to a field didn't converge with the k-points of our usual mesh, and a run on a finer one gave no result.", "Electronic permittivity ε∞, with the ions held: 6.04 along b, and from 5.86 to 6.11 in the plane of a and c, with a mean of 6.00. Well below the gap and above the vibrations, the mean gives a refractive index of 2.450, and the birefringence is 0.051.", "Born charges in e, as means over directions, with their range over an element's sites: Ce +3.99, Er +3.73 to +3.91, S −2.65 to −2.46.", "Where the gap without exact exchange is narrow or closed, as it is here, HSE06's electronic permittivity can be far off.", "The remaining notes are on the crystal's structure and ground state.", "The magnetic order is undecided, since the lowest states are too close to rank with confidence.", "The gap depends on the order: in r²SCAN and on the same k-points, another state, with opposed spins and no net moment, has a gap that is 0.06 eV wider."]}, "run_times": {"this_property": ["Our DFT code, HSE06 single point (20 atoms, 20 k-points, spin-polarised): 97 min on 16 vCPUs (Intel Xeon).", "Our DFT code, HSE06 DFPT permittivity and Born charges with their ground state (20 atoms, 20 k-points, spin-polarised): 5.8 h on 32 vCPUs (Intel Xeon).", "Our DFT code, PBEsol+U single point, 4 runs (spin-polarised): from 20 s (20 atoms, 90 k-points) to 6.1 min (40 atoms, 12 k-points) on 16 vCPUs (AMD EPYC), summing to 8.3 min.", "Our DFT code, PBEsol+U search for the lowest filling of the orbitals, with its SCF unconverged (40 atoms, 4 k-points, spin-polarised, light settings): 5.0 min on 4 vCPUs (AMD EPYC).", "Our DFT code, PBEsol+U single point with band energies, 2 runs (20 atoms, 90 k-points, spin-polarised): 19 s (bands at 7 k-points) and 2.4 min (bands at 186 k-points) on 16 vCPUs.", "Our DFT code, HSE06 DFPT permittivity and Born charges with their ground state, unfinished (20 atoms, 81 k-points, spin-polarised): 20 h on 32 vCPUs (Intel Xeon).", "Together these used 854 vCPU-hours."]}}